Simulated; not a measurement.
{"formula": "V6CrRh", "space_group": "Cmmm", "property": "magnetic moments under pressure", "method": {"name": "r²SCAN, from cells of slightly less and more volume with the shape and atoms relaxed, at 0 K", "program": "dft", "known_error": "In our tests of r²SCAN on three strongly magnetic metals, the net moment's fall with pressure was within 12% of the measured one in two of them, but three times too small in YFe₂, and in 29 crystals whose d ln m/d ln V was 1 or more, another meta-GGA found no magnetic order in half, and typically differed by a factor of two in the rest."}, "notes": ["The remaining notes are on the crystal's structure and ground state.", "r²SCAN puts the magnetic metals Cr, Fe and Co too low in energy beside many of their compounds, so one that has been made can seem unstable, most of all where that element is among its competing phases."], "caution": "The crystal's structure or ground state is in some doubt; see the notes after the results.", "structure": {"cell": {"a": 5.921, "b": 8.476, "c": 4.133}, "sites": [["V", "4e", 0.25, 0.25, 0], ["V", "4h", 0.2381, 0, 0.5], ["V", "4j", 0, 0.2487, 0.5], ["Cr", "2a", 0, 0, 0], ["Rh", "2b", 0.5, 0, 0]], "relaxed_in": "r²SCAN", "starting_structure": "a calculated one from the Alexandria database"}, "values": {"log_moment_slope_with_log_volume": null, "hydrostatic_bulk_modulus_GPa": null}, "ground_state": {"method": "r²SCAN", "program": "dft", "energy_above_hull_meV_per_atom": 23, "magnetic_order": "antiferromagnetic", "kind_of_order_is_decided_in_this_method": false}, "notes_on_the_results": {"notes": ["Under pressure the cell's shape doesn't follow smoothly, so the numbers that follow may be far off, and don't count as results. With 2% less and more volume (steps of 0.02 in ln V), and the shape and atoms relaxed, in the same magnetic order, the pressure changes by +3.74 and −3.14 GPa, which is a bulk modulus of 172 GPa. Each 1% of volume changes a by 0.34%, b by 0.33% and c by 0.33%. The moments are lost when squeezed, so no slope is given. From the squeezed cell to the stretched one, the integral of the spin density's size is 0.000, 0.350 and 0.545 μB per atom.", "The remaining notes are on the crystal's structure and ground state.", "The magnetic order is undecided, since the lowest states are too close to rank with confidence. Only some starts reach its moments, and DFT often gives such a metal moments that the real one lacks, so this one's may not be real.", "In its magnetic order, a distortion strains the crystal by up to 0.6%, which is averaged out in the structure that is given."]}, "run_times": {"this_property": ["r²SCAN relaxation in a fixed cell, 12 runs (16 atoms, 448 k-points, spin-polarised): from 56 s (2 steps) to 3.2 min (4 steps) on 16 vCPUs (AMD EPYC), summing to 28 min."]}}